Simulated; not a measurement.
{"material": "amorphous Ta₇₆Y₁₃Hf₁₁ oxide", "family": "amorphous high-κ oxides", "design": {"base": "Ta", "second": "Hf", "second_percent": 11, "third": "Y", "third_percent": 13, "fourth": null, "fourth_percent": 0, "nitrogen": 0}, "nominal_atomic_percent": {"Hf": 3.32, "O": 69.83, "Ta": 22.93, "Y": 3.92}, "method": "One cell of this glass, which learned potentials quenched from the melt and DFT then relaxed. One cell's values scatter about the glass's. Springs kept the hot anions from pairing. So fast a quench leaves more disorder than a real glass has, and the composition may really crystallise or unmix. VASP then calculated the cells in r²SCAN+rVV10 at one k-point, without spin. A cell counts as relaxed if no force is over 0.15 eV/Å. A learned potential proposes how the ions follow a strain or a field, and directions in which it slides are pinned. That can leave one cell's modulus a fifth too high. The moduli are Voigt's averages, an upper bound. Neighbours are counted within 1.32 times the cation's usual distance to its three nearest anions, and their means are over the cations. The mean bond length averages each kind of bond's median. The formation energy is from the elements' crystals and molecules, whose runs had their own cutoff and k-meshes, with no correction. The electrons' responses are plain r²SCAN's. The spectrum is of independent electrons on a finer mesh, with the empty bands raised by HSE06's shift. Tauc's line is fitted where α is 30,000 to 200,000 per cm, and no gap is given where it ends well below the cells' lowest transitions. The index is at 633 nm, from ε∞ in a finite field, with that spectrum's dispersion.", "check_against_measurements": {"summary": "Against measurements on dense films and bulk glasses of oxides and oxynitrides, this method's mean error, and its root-mean-square error in a change, were: density 1% low and 5% (45 cases); Young's modulus 18% low and 21% (29 cases); index 1% high and 3% (34 cases); dielectric constant κ 3% low and 37% (76 cases); Tauc gap 13% low and 23% (31 cases, and 1 with no value). Over amorphous materials of all sorts, they were 1% high and 2% for 50 bond lengths, and 1% high and 13% for 53 coordination numbers. No formation energy or thermal conductivity was compared.", "properties": {"density": {"bar": "met", "least_change_taken_as_resolved": "12%"}, "Young's modulus": {"bar": "missed, with an error in a change of 21% (23% among films), against a bar of 11% and 64% for predicting no change", "least_change_taken_as_resolved": "26%"}, "refractive index": {"bar": "missed, with an error in a change of 4.1% among films, against a bar of 3.5% and 19% for predicting no change", "least_change_taken_as_resolved": "7%"}, "dielectric constant κ": {"bar": "missed, with an error in a change of 37% (45% among films), against a bar of 15% and 90% for predicting no change", "least_change_taken_as_resolved": "57%"}, "Tauc gap": {"bar": "missed, with an error in a change of 23%, against a bar of 9% and 39% for predicting no change", "least_change_taken_as_resolved": "26%"}, "mean bond length": {"bar": "missed, with an error in a change of 2.7% among films, against a bar of 2% and 22% for predicting no change", "least_change_taken_as_resolved": "4%"}, "mean coordination number": {"bar": "missed, with an error in a change of 13% (15% among films), against a bar of 10% and 69% for predicting no change", "least_change_taken_as_resolved": "17%"}}}, "atoms_in_the_cell": {"Hf": 3, "O": 72, "Ta": 24, "Y": 4}, "density_g_per_cm3": 7.225, "youngs_modulus_gpa": 81.142, "mean_coordination": 5.903, "mean_bond_length_angstrom": 2.027, "formation_energy_ev_per_atom": -3.166, "static_dielectric_constant": 18.077, "refractive_index": 2.032, "tauc_gap_ev": 4.747, "bulk_modulus_gpa": 63.418, "shear_modulus_gpa": 31.53, "electronic_dielectric_constant": 3.973, "hse06_gap_between_levels_at_gamma_ev": 4.415, "failures": [], "structure_from_the_learned_potential": {"cubic_cell_side_angstrom": 11.413, "positions_angstrom": {"Hf": [[3.037, 11.022, 9.917], [3.952, 8.326, 0.381], [9.432, 5.061, 1.763]], "O": [[5.203, 6.635, 2.881], [6.15, 3.766, 7.438], [7.012, 11.299, 4.35], [4.873, 0.548, 9.159], [4.561, 3.82, 3.665], [7.702, 8.116, 10.21], [8.787, 2.715, 6.506], [3.765, 0.924, 11.266], [3.521, 4.67, 5.996], [1.033, 0.606, 1.268], [2.065, 0.462, 6.318], [5.965, 7.967, 0.888], [3.508, 0.49, 2.77], [3.302, 7.329, 10.127], [7.762, 6.59, 7.449], [0.394, 9.69, 1.701], [4.457, 9.458, 10.032], [3.159, 8.883, 2.443], [2.244, 4.37, 1.863], [8.704, 3.534, 0.52], [7.975, 8.801, 2.408], [9.629, 4.904, 5.841], [4.619, 7.24, 5.632], [6.151, 2.587, 10.156], [7.291, 5.296, 1.584], [3.06, 6.294, 3.825], [2.215, 8.143, 5.189], [2.1, 1.282, 8.851], [9.385, 9.115, 8.053], [9.23, 6.954, 1.013], [7.104, 7.396, 4.304], [7.129, 4.951, 10.064], [10.044, 0.908, 10.902], [7.379, 8.88, 6.113], [3.932, 9.902, 5.137], [9.822, 9.611, 0.293], [8.782, 2.492, 9.247], [0.73, 5.735, 5.345], [10.072, 4.61, 9.489], [5.633, 9.183, 3.503], [8.922, 1.9, 4.165], [5.875, 11.021, 1.239], [5.608, 7.799, 7.917], [1.52, 10.529, 3.985], [8.917, 11.268, 6.417], [6.376, 5.19, 5.45], [2.869, 9.703, 7.932], [11.144, 4.757, 0.747], [4.964, 4.63, 0.829], [7.029, 10.196, 8.509], [0.111, 2.295, 5.596], [6.86, 1.24, 7.413], [6.258, 2.26, 4.858], [10.453, 4.257, 3.452], [0.52, 2.692, 10.521], [8.815, 6.128, 3.413], [1.148, 3.422, 7.793], [1.999, 4.922, 10.323], [4.306, 2.214, 6.642], [0.581, 7.282, 0.268], [6.157, 2.201, 1.193], [10.837, 0.76, 7.996], [9.345, 9.725, 4.398], [7.352, 0.117, 10.617], [10.012, 7.627, 5.745], [11.142, 7.178, 2.985], [0.931, 10.639, 10.161], [2.817, 10.029, 0.395], [3.06, 6.589, 1.134], [2.739, 6.902, 7.513], [3.86, 3.272, 9.164], [0.272, 9.789, 6.397]], "Ta": [[9.894, 9.512, 6.264], [7.474, 9.443, 4.24], [3.934, 5.092, 2.404], [7.745, 1.251, 5.727], [1.474, 5.546, 0.537], [11.238, 11.041, 0.128], [10.362, 6.236, 4.6], [6.992, 7.054, 2.312], [10.011, 3.165, 4.984], [4.05, 8.278, 4.002], [3.798, 8.154, 8.533], [5.139, 3.694, 5.652], [5.692, 0.891, 11.209], [10.759, 8.106, 1.356], [2.479, 6.24, 5.716], [7.542, 8.489, 8.464], [1.994, 3.198, 9.415], [0.851, 1.527, 7.252], [2.133, 10.087, 5.692], [5.224, 2.197, 8.289], [6.461, 6.958, 6.071], [10.03, 3.103, 10.505], [6.638, 3.991, 0.089], [2.2, 10.775, 2.169]], "Y": [[7.506, 9.635, 0.329], [5.544, 1.034, 2.991], [8.634, 0.343, 8.784], [8.311, 4.461, 8.068]]}}, "structure_relaxed_by_dft": {"cubic_cell_side_angstrom": 11.364, "positions_angstrom": {"Hf": [[2.996, 10.985, 9.875], [3.939, 8.304, 0.396], [9.352, 5.001, 1.765]], "O": [[5.168, 6.612, 2.859], [6.127, 3.755, 7.397], [6.958, 11.246, 4.357], [4.853, 0.544, 9.133], [4.516, 3.799, 3.639], [7.745, 8.015, 10.197], [8.775, 2.675, 6.476], [3.701, 0.954, 11.215], [3.519, 4.673, 5.988], [0.976, 0.611, 1.311], [2.118, 0.48, 6.299], [5.948, 7.923, 0.872], [3.472, 0.5, 2.759], [3.383, 7.253, 10.103], [7.772, 6.546, 7.416], [0.339, 9.633, 1.706], [4.449, 9.433, 10.018], [3.138, 8.863, 2.454], [2.181, 4.358, 1.845], [8.626, 3.508, 0.502], [7.992, 8.776, 2.384], [9.587, 4.86, 5.8], [4.606, 7.199, 5.63], [6.123, 2.584, 10.105], [7.22, 5.218, 1.633], [3.043, 6.26, 3.823], [2.224, 8.115, 5.156], [2.118, 1.29, 8.816], [9.413, 9.014, 8.02], [9.081, 6.904, 1.025], [7.078, 7.377, 4.286], [7.081, 4.964, 10.016], [9.977, 0.947, 10.885], [7.381, 8.835, 6.096], [3.977, 9.834, 5.117], [9.743, 9.579, 0.245], [8.746, 2.493, 9.209], [0.721, 5.692, 5.325], [10.046, 4.609, 9.424], [5.644, 9.137, 3.433], [8.903, 1.824, 4.143], [5.807, 10.971, 1.228], [5.635, 7.742, 7.897], [1.52, 10.484, 4.002], [8.877, 11.202, 6.426], [6.371, 5.168, 5.396], [2.896, 9.677, 7.902], [11.026, 4.702, 0.687], [4.892, 4.636, 0.798], [7.052, 10.106, 8.522], [0.174, 2.298, 5.536], [6.829, 1.223, 7.396], [6.25, 2.255, 4.826], [10.392, 4.216, 3.412], [0.538, 2.676, 10.503], [8.741, 6.091, 3.407], [1.166, 3.444, 7.779], [1.97, 4.943, 10.278], [4.284, 2.207, 6.589], [0.483, 7.262, 0.202], [6.101, 2.212, 1.193], [10.811, 0.805, 7.953], [9.33, 9.737, 4.364], [7.314, 0.148, 10.589], [9.967, 7.61, 5.663], [11.077, 7.056, 2.9], [0.9, 10.626, 10.112], [2.766, 9.982, 0.391], [2.982, 6.598, 1.147], [2.721, 6.902, 7.513], [3.872, 3.307, 9.114], [0.314, 9.76, 6.386]], "Ta": [[9.885, 9.487, 6.233], [7.459, 9.404, 4.226], [3.875, 5.082, 2.383], [7.711, 1.228, 5.699], [1.409, 5.552, 0.533], [11.162, 11.008, 0.142], [10.324, 6.187, 4.566], [7.003, 7.02, 2.306], [9.986, 3.116, 4.953], [4.058, 8.199, 3.967], [3.835, 8.118, 8.52], [5.116, 3.687, 5.598], [5.638, 0.906, 11.152], [10.632, 8.073, 1.327], [2.461, 6.231, 5.726], [7.591, 8.396, 8.451], [2.017, 3.197, 9.402], [0.887, 1.559, 7.208], [2.192, 10.051, 5.71], [5.213, 2.194, 8.24], [6.45, 6.925, 6.058], [10.006, 3.114, 10.475], [6.579, 3.997, 0.083], [2.163, 10.722, 2.187]], "Y": [[7.438, 9.596, 0.297], [5.501, 1.028, 2.985], [8.615, 0.354, 8.773], [8.3, 4.421, 8.029]]}}, "run_times": ["melt and quench on the learned potential PET-MAD-S 1.6 (with VASP's single points, to correct its pressure), 6 runs (96 to 103 atoms): 5,381 to 6,506 s each on 4 vCPUs (AMD EPYC).", "r²SCAN+rVV10 relaxation in VASP, 6 runs (96 to 103 atoms): 299 to 1,904 s each on 16 vCPUs (AMD EPYC, Intel Xeon).", "r²SCAN response to a field in VASP, 4 runs (96 to 103 atoms): 1,402 to 3,772 s each on 16 vCPUs (AMD EPYC, Intel Xeon).", "r²SCAN+rVV10 force constants in VASP, 4 runs (96 to 103 atoms): 543 to 1,105 s each on 16 vCPUs (AMD EPYC, Intel Xeon).", "r²SCAN+rVV10 elastic constants in VASP, 6 runs (96 to 103 atoms): 858 to 1,657 s each on 16 vCPUs (AMD EPYC, Intel Xeon).", "HSE06 levels in VASP, 4 runs (96 to 103 atoms): 284 to 502 s each on 16 vCPUs (AMD EPYC, Intel Xeon).", "r²SCAN optical spectrum in VASP, 4 runs (96 to 103 atoms): 467 to 1,299 s each on 16 vCPUs (AMD EPYC, Intel Xeon).", "r²SCAN response to a field in VASP (again, by damped steps, as the Born charges had missed their sum rule), 2 runs (99 to 103 atoms): 8,219 to 9,401 s each on 16 vCPUs (AMD EPYC)."]}